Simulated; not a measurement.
{"formula": "TlSmTe2", "space_group": "R-3m", "property": "relaxed structure and formation energy", "method": {"name": "r²SCAN+rVV10", "program": "our DFT code", "known_error": "On compounds with a large volume per atom in our tests, it missed measured formation enthalpies by 0.06 eV per atom and volumes by 1.7% on average. Its competing phases and elements may have used one too. Put on one zero, their energies agreed within 0.13 meV per atom in nine of ten, but about one magnetic run in fifty ended in another state."}, "notes": ["A learned potential took the relaxation's first steps, and DFT finished it. No distortion of lower symmetry was looked for, except any that an order of spins or orbitals brings, so the crystal may be unstable against one.", "The values with spin–orbit coupling rest on a further run, with no atom moved. All the others leave it out. In our tests on six compounds, our DFT code and VASP differed by 0.01 eV per atom on average in the coupling's effect on the formation energy.", "The hull is built from a list of measured and predicted phases of these elements, in the same method. Most of those were relaxed by a learned potential and then loosely by DFT, which in a few left the potential's cell as it was.", "The formation energy is relative to hcp Tl, rhombohedral Sm and trigonal Te.", "Our list of phases has no other structure of this formula, so none was compared.", "Sm is calculated as trivalent, with its 4f electrons held in the core, so their moment and levels are left out. Its PAW file is pslibrary's, regenerated with an added f projector that was set by agreement with VASP.", "Holding 4f in the core leaves false steps in formation energy from one lanthanide to the next. The energy above the hull mostly cancels these steps. A frozen 4f shell overstates the lanthanides' contraction. In our r²SCAN tests against measured cells, insulators' volumes were typically 2% too large with Pr or Nd and 1 to 2% too small with Dy to Tm, against 0.5% too large with Y, La or Lu. Sm's empty 4f level may really lie below the conduction band, and narrow the gap.", "Without spin–orbit coupling, a narrow gap in r²SCAN+rVV10 of a compound of Sb, Te, Hg or Tl can be too wide as well as too narrow.", "With spin–orbit coupling a gap in r²SCAN+rVV10 is usually too narrow, so it needn't be nearer the real one than the gap without.", "Its values with spin–orbit coupling are our DFT code's without it, plus the changes that VASP finds in r²SCAN, since our DFT code can't add it with our PAW files that hold 4f electrons in the core."], "caution": "Some of these results are doubtful; see the notes after them.", "structure": {"cell": {"a": 4.476, "c": 24.247}, "sites": [["Tl", "3a", 0, 0, 0], ["Sm", "3b", 0, 0, 0.5], ["Te", "6c", 0, 0, 0.2401]], "relaxed_in": "r²SCAN+rVV10", "before_relaxation": {"source": "a calculated one from the Materials Project", "space_group": "R-3m", "cell": {"a": 4.529, "c": 24.383}, "sites": [["Tl", "3a", 0, 0, 0], ["Sm", "3b", 0, 0, 0.5], ["Te", "6c", 0, 0, 0.2393]]}}, "values": {"formation_energy_eV_per_atom": -1.253, "energy_above_hull_meV_per_atom": 0, "band_gap_eV": 0.69, "gap_is_direct": false, "least_direct_gap_eV": 1.5, "density_g_per_cm3": 7.22, "volume_Å3_per_atom": 35.06, "magnetic_order_without_4f_moments": "none", "formation_energy_with_spin_orbit_eV_per_atom": -1.215, "band_gap_with_spin_orbit_eV": 0.58, "least_direct_gap_with_spin_orbit_eV": 1.32, "dimensions_of_bonding": 3, "is_polar": false, "nearest_neighbours_Å": {"Sm–Te": 3.14, "Tl–Te": 3.43}, "neighbours": {"Tl": "6 Te at 3.43 Å [TlTe₆ octahedron, angles 81 to 99°]", "Sm": "6 Te at 3.14 Å [SmTe₆ octahedron]", "Te": "3 Sm at 3.14 Å and 3 Tl at 3.43 Å"}, "lowest_mixture_of_other_formulas": [{"formula": "Sm2Te3", "space_group": "Pnma", "share_of_atoms": 0.556, "formation_energy_eV_per_atom": -1.72, "structure_is_from": "the Materials Project"}, {"formula": "Tl9SmTe6", "space_group": "I4/m", "share_of_atoms": 0.444, "formation_energy_eV_per_atom": -0.577, "structure_is_from": "the Materials Project"}], "energy_above_that_mixture_meV_per_atom": -41}, "measured": ["Measured: density 7.08 g/cm³ (α-NaFeO2 type, X-ray density)."], "notes_on_the_results": {"notes": ["With a gap as narrow as this crystal's, r²SCAN+rVV10 can put the wrong valley lowest, as it does in Ge.", "Through its 6 Te, Tl shares edges with 6 Tl and 6 Sm, and corners with 6 Sm. Through its 6 Te, Sm shares edges with 6 Tl and 6 Sm, and corners with 6 Tl.", "The relaxed crystal is itself among the listed phases, one from the Materials Project, and the Materials Project or the COD lists a sample in its space group.", "No moments survive from a start with parallel spins.", "The band gap is indirect, from the zone-boundary point k = (0, 0, 1.5) to the zone-boundary point k = (0, 0.5, 1). The least direct gap lies at the zone-boundary point k = (0, 0, 1.5). Here k is in the reciprocal axes of the conventional cell.", "In VASP's r²SCAN, the gap with spin–orbit coupling is 0.62 eV, against 0.73 eV without it. Its band edges weren't searched for again with spin–orbit coupling, so its gap with that may be too wide."]}, "run_times": {"relaxation_and_ground_state": ["Our DFT code, r²SCAN+rVV10 single point (4 atoms, 64 k-points, spin-polarised): 7 s on 4 vCPUs (AMD EPYC).", "Our DFT code, r²SCAN+rVV10 relaxation, 2 runs (4 atoms, 5 steps): 9 s (64 k-points) and 14 s (338 k-points) on 4 vCPUs (AMD EPYC).", "Our DFT code, r²SCAN+rVV10 single point with band energies, 2 runs (4 atoms, 196 k-points): 12 s (bands at 99 k-points) and 13 s (bands at 8 k-points) on 4 vCPUs."]}}